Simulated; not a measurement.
{"material": "amorphous Si₉₄Al₆ oxynitride with 87% N", "family": "silicate glasses and oxynitrides", "design": {"base": "Si", "second": "Al", "second_percent": 6, "third": null, "third_percent": 0, "fourth": null, "fourth_percent": 0, "nitrogen": 87}, "nominal_atomic_percent": {"Al": 2.53, "N": 50.33, "O": 7.52, "Si": 39.62}, "method": "One cell of this glass, which learned potentials quenched from the melt and DFT then relaxed. One cell's values scatter about the glass's. Springs kept the hot anions from pairing. So fast a quench leaves more disorder than a real glass has, and the composition may really crystallise or unmix. VASP then calculated the cells in r²SCAN+rVV10 at one k-point, without spin. A cell counts as relaxed if no force is over 0.15 eV/Å. A learned potential proposes how the ions follow a strain or a field, and directions in which it slides are pinned. That can leave one cell's modulus a fifth too high. The moduli are Voigt's averages, an upper bound. Neighbours are counted within 1.32 times the cation's usual distance to its three nearest anions, and their means are over the cations. The mean bond length averages each kind of bond's median. The formation energy is from the elements' crystals and molecules, whose runs had their own cutoff and k-meshes, with no correction. The electrons' responses are plain r²SCAN's. The spectrum is of independent electrons on a finer mesh, with the empty bands raised by HSE06's shift. Tauc's line is fitted where α is 30,000 to 200,000 per cm, and no gap is given where it ends well below the cells' lowest transitions. The index is at 633 nm, from ε∞ in a finite field, with that spectrum's dispersion.", "check_against_measurements": {"summary": "Against measurements on dense films and bulk glasses of oxides and oxynitrides, this method's mean error, and its root-mean-square error in a change, were: density 1% low and 5% (45 cases); Young's modulus 18% low and 21% (29 cases); index 1% high and 3% (34 cases); dielectric constant κ 3% low and 37% (76 cases); Tauc gap 13% low and 23% (31 cases, and 1 with no value). Over amorphous materials of all sorts, they were 1% high and 2% for 50 bond lengths, and 1% high and 13% for 53 coordination numbers. No formation energy or thermal conductivity was compared.", "properties": {"density": {"bar": "met", "least_change_taken_as_resolved": "12%"}, "Young's modulus": {"bar": "missed, with an error in a change of 21% (23% among films), against a bar of 11% and 64% for predicting no change", "least_change_taken_as_resolved": "26%"}, "refractive index": {"bar": "missed, with an error in a change of 4.1% among films, against a bar of 3.5% and 19% for predicting no change", "least_change_taken_as_resolved": "7%"}, "dielectric constant κ": {"bar": "missed, with an error in a change of 37% (45% among films), against a bar of 15% and 90% for predicting no change", "least_change_taken_as_resolved": "45%"}, "Tauc gap": {"bar": "missed, with an error in a change of 23%, against a bar of 9% and 39% for predicting no change", "least_change_taken_as_resolved": "26%"}, "mean bond length": {"bar": "missed, with an error in a change of 2.7% among films, against a bar of 2% and 22% for predicting no change", "least_change_taken_as_resolved": "4%"}, "mean coordination number": {"bar": "missed, with an error in a change of 13% (15% among films), against a bar of 10% and 69% for predicting no change", "least_change_taken_as_resolved": "17%"}}}, "atoms_in_the_cell": {"Al": 3, "N": 51, "O": 8, "Si": 40}, "density_g_per_cm3": 2.989, "youngs_modulus_gpa": 234.902, "mean_coordination": 4.07, "mean_bond_length_angstrom": 1.743, "formation_energy_ev_per_atom": -1.325, "static_dielectric_constant": 7.968, "refractive_index": 1.967, "tauc_gap_ev": 4.649, "bulk_modulus_gpa": 169.424, "shear_modulus_gpa": 92.56, "electronic_dielectric_constant": 3.768, "hse06_gap_between_levels_at_gamma_ev": 4.352, "failures": [], "structure_from_the_learned_potential": {"cubic_cell_side_angstrom": 10.438, "positions_angstrom": {"Al": [[6.659, 9.751, 1.137], [8.693, 8.328, 3.017], [4.337, 3.731, 4.658]], "N": [[5.864, 4.756, 9.866], [3.062, 8.732, 9.118], [9.278, 5.94, 0.887], [9.951, 0.521, 0.224], [5.59, 2.55, 1.385], [10.353, 7.649, 2.621], [9.418, 2.204, 8.764], [4.07, 9.092, 1.133], [1.44, 6.77, 0.12], [1.187, 8.142, 5.111], [0.697, 0.384, 4.955], [6.872, 2.432, 3.859], [1.471, 7.627, 7.734], [7.729, 0.949, 1.182], [2.301, 7.978, 2.361], [8.505, 4.923, 8.306], [5.756, 0.623, 7.25], [5.092, 7.722, 3.15], [0.402, 5.441, 6.181], [1.182, 4.486, 1.743], [3.054, 4.408, 5.913], [7.458, 7.233, 9.444], [5.585, 5.233, 4.56], [9.209, 7.161, 6.656], [6.815, 1.999, 9.375], [8.061, 4.49, 5.644], [2.902, 9.994, 6.526], [8.138, 3.696, 0.406], [8.335, 9.808, 5.73], [2.028, 5.837, 3.858], [9.989, 8.333, 10.396], [1.268, 2.333, 6.938], [3.833, 5.884, 1.392], [5.413, 9.86, 5.224], [0.122, 1.898, 2.081], [8.312, 10.007, 8.998], [0.639, 10.253, 8.283], [3.954, 2.043, 5.642], [5.843, 10.431, 2.611], [9.097, 4.034, 3.063], [5.92, 9.619, 9.678], [3.236, 9.924, 3.772], [9.259, 1.98, 5.112], [2.858, 1.274, 1.573], [3.577, 3.664, 2.986], [4.14, 0.866, 9.53], [7.553, 7.481, 4.331], [9.068, 10.133, 3.156], [1.004, 3.346, 4.36], [1.563, 1.906, 9.749], [6.152, 5.935, 7.294]], "O": [[3.556, 3.046, 8.201], [0.255, 4.395, 9.682], [1.399, 9.871, 1.224], [3.568, 3.511, 0.214], [3.474, 5.928, 9.122], [7.744, 8.303, 1.427], [7.006, 5.693, 2.291], [6.845, 8.572, 7.117]], "Si": [[9.391, 0.297, 4.705], [8.628, 7.376, 0.271], [2.037, 9.293, 7.842], [1.148, 1.209, 0.84], [0.577, 1.617, 8.356], [8.073, 8.074, 5.848], [0.531, 2.06, 5.377], [8.31, 4.823, 1.765], [6.72, 10.1, 6.241], [6.956, 5.676, 8.717], [8.244, 3.207, 4.405], [2.007, 9.726, 5.044], [8.358, 1.206, 9.804], [1.617, 4.763, 5.149], [1.29, 7.347, 3.589], [6.519, 5.175, 5.929], [9.94, 9.707, 9.47], [4.169, 9.62, 9.983], [0.475, 5.418, 0.487], [6.273, 6.486, 3.583], [6.506, 3.251, 0.077], [2.929, 2.932, 6.695], [9.306, 0.721, 1.838], [6.536, 1.567, 2.491], [4.245, 5.131, 10.312], [9.154, 5.356, 6.7], [4.966, 9.439, 3.678], [3.893, 7.524, 1.934], [0.26, 3.44, 2.807], [5.721, 0.854, 8.893], [9.198, 3.805, 9.378], [2.676, 5.002, 2.485], [4.372, 0.484, 6.131], [7.152, 8.765, 8.779], [3.918, 2.616, 1.742], [2.341, 7.124, 9.147], [0.844, 8.089, 1.207], [0.525, 7.169, 6.417], [3.171, 2.257, 9.534], [2.866, 10.001, 2.081]]}}, "structure_relaxed_by_dft": {"cubic_cell_side_angstrom": 10.437, "positions_angstrom": {"Al": [[6.663, 9.74, 1.13], [8.681, 8.325, 3.026], [4.327, 3.741, 4.659]], "N": [[5.857, 4.755, 9.856], [3.069, 8.732, 9.118], [9.286, 5.941, 0.894], [9.958, 0.51, 0.222], [5.59, 2.548, 1.379], [10.345, 7.662, 2.631], [9.419, 2.208, 8.777], [4.076, 9.079, 1.131], [1.448, 6.771, 0.131], [1.185, 8.146, 5.122], [0.7, 0.386, 4.954], [6.881, 2.42, 3.849], [1.467, 7.636, 7.742], [7.735, 0.937, 1.173], [2.298, 7.989, 2.368], [8.497, 4.923, 8.3], [5.753, 0.625, 7.246], [5.097, 7.718, 3.153], [0.401, 5.448, 6.18], [1.177, 4.475, 1.741], [3.055, 4.42, 5.917], [7.455, 7.23, 9.443], [5.586, 5.222, 4.559], [9.205, 7.161, 6.667], [6.817, 2.0, 9.376], [8.06, 4.489, 5.645], [2.913, 9.996, 6.524], [8.133, 3.706, 0.406], [8.34, 9.806, 5.744], [2.031, 5.845, 3.855], [9.985, 8.331, 10.393], [1.273, 2.339, 6.937], [3.826, 5.88, 1.39], [5.426, 9.879, 5.211], [0.125, 1.888, 2.084], [8.312, 10.005, 8.992], [0.643, 10.258, 8.277], [3.967, 2.061, 5.643], [5.836, 10.429, 2.594], [9.095, 4.034, 3.067], [5.925, 9.622, 9.68], [3.236, 9.921, 3.778], [9.265, 1.983, 5.113], [2.861, 1.259, 1.564], [3.576, 3.66, 2.983], [4.143, 0.865, 9.535], [7.546, 7.484, 4.342], [9.053, 10.134, 3.167], [1.009, 3.352, 4.362], [1.566, 1.906, 9.747], [6.15, 5.947, 7.287]], "O": [[3.566, 3.04, 8.203], [0.253, 4.404, 9.671], [1.404, 9.857, 1.205], [3.57, 3.513, 0.212], [3.464, 5.919, 9.117], [7.743, 8.295, 1.429], [7.006, 5.698, 2.291], [6.839, 8.571, 7.119]], "Si": [[9.393, 0.3, 4.713], [8.628, 7.369, 0.27], [2.044, 9.3, 7.842], [1.144, 1.201, 0.831], [0.575, 1.624, 8.357], [8.064, 8.07, 5.865], [0.541, 2.065, 5.375], [8.313, 4.825, 1.768], [6.721, 10.107, 6.241], [6.952, 5.674, 8.713], [8.243, 3.208, 4.406], [2.012, 9.728, 5.044], [8.362, 1.205, 9.81], [1.62, 4.773, 5.15], [1.283, 7.354, 3.594], [6.516, 5.17, 5.929], [9.943, 9.702, 9.461], [4.173, 9.621, 9.987], [0.479, 5.417, 0.487], [6.272, 6.481, 3.588], [6.506, 3.253, 0.074], [2.935, 2.946, 6.7], [9.308, 0.713, 1.842], [6.54, 1.561, 2.476], [4.241, 5.13, 10.312], [9.154, 5.357, 6.702], [4.973, 9.437, 3.674], [3.889, 7.518, 1.94], [0.258, 3.431, 2.812], [5.722, 0.86, 8.889], [9.19, 3.811, 9.377], [2.666, 4.994, 2.484], [4.371, 0.494, 6.117], [7.152, 8.766, 8.78], [3.918, 2.609, 1.743], [2.337, 7.127, 9.152], [0.838, 8.094, 1.208], [0.521, 7.174, 6.424], [3.17, 2.255, 9.536], [2.863, 9.983, 2.084]]}}, "run_times": ["melt and quench on the learned potential PET-MAD-S 1.6 (with VASP's single points, to correct its pressure), 6 runs (97 to 102 atoms): 6,447 to 7,448 s each on 4 vCPUs (AMD EPYC).", "r²SCAN+rVV10 relaxation in VASP, 6 runs (97 to 102 atoms): 280 to 418 s each on 16 vCPUs (AMD EPYC, Intel Xeon).", "r²SCAN response to a field in VASP, 4 runs (100 to 102 atoms): 617 to 903 s each on 16 vCPUs (AMD EPYC, Intel Xeon).", "r²SCAN+rVV10 force constants in VASP, 4 runs (100 to 102 atoms): 332 to 670 s each on 16 vCPUs (AMD EPYC, Intel Xeon).", "r²SCAN+rVV10 elastic constants in VASP, 6 runs (97 to 102 atoms): 542 to 1,172 s each on 16 vCPUs (AMD EPYC, Intel Xeon).", "HSE06 levels in VASP, 4 runs (100 to 102 atoms): 98 to 164 s each on 16 vCPUs (AMD EPYC, Intel Xeon).", "r²SCAN optical spectrum in VASP, 4 runs (100 to 102 atoms): 408 to 582 s each on 16 vCPUs (AMD EPYC, Intel Xeon)."]}